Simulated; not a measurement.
{"material": "amorphous SiO₂/largely crystalline HfO₂ with an oxide layer of Yb", "family": "dipole layers between amorphous silica and largely crystalline hafnia", "design": {"dopant": "Yb", "codopant": null, "share": 50}, "added_cations_1e14_per_cm2": {"Yb": 7.26}, "method": "Learned potentials made this structure. NEP89 quenched the two films, and PET-MAD relaxed them, and then, with every mass set to 25 u, melted the middle of the stack at 5000 K, held it at 3200 K for 4.5 ps, cooled it to 1400 K in 9 ps and then to 100 K, and relaxed it. r²SCAN in VASP at 420 eV (PAW, Γ point, dipole correction) then relaxed it for up to 12 steps, towards 0.12 eV/Å. Atoms tagged 0 stayed where the potentials put them, and those tagged 2 moved as one body. A threshold shift is the vacuum step of a blank, which is the same stack with a layer of HfO₂, less this stack's. The learned potential is poor for open 4f shells, so it melted Lu in place of Yb, and only the DFT relaxation tells the two apart. There Yb is trivalent, with its 4f electrons held in the core, so their levels are left out of the gap. Our DFT code has no PAW file of Eu, Gd or Yb with 4f in the core, so VASP calculated these cells. The undoped ones are our DFT code's.", "check_against_measurements": "This method missed its check: for six elements, differences between mean shifts were 0.32 V off, where 0.25 was allowed and predicting no change gives 0.44. That supports a large change's direction, and not its size. The other quantities are unchecked. No measured shift was compared for Yb.", "limits": "There is no silicon channel, gate metal or fixed charge, and the layer was put at the interface by hand. The potentials have no explicit long-range electrostatics. PET-MAD's energies favour large dipoles more than r²SCAN's do, so it probably exaggerates differences between layers. The slab's free faces can set its gap. The melt's height is fixed by an assumed volume for each oxide, which the added thickness mostly repeats.", "note": "This is one small glass. Its step scatters from glass to glass by 0.6 to 1.2 V, depending on the layer, so only the mean of many is a prediction. A state's shares are of its weight inside VASP's PAW spheres, and another division would give other shares.", "zero_of_the_shifts": "The blank only adds HfO₂ to HfO₂, which should shift nothing, yet its vacuum step lies 0.26 ± 0.05 V from that of the stack with no layer, for an unknown cause. So the zero of these shifts is unsure by about that much, and those from the blank were mostly more negative than the measured ones.", "threshold_shift_of_all_cells_V": {"mean": -0.272, "standard_error": 0.088, "cells": 127, "mean_from_the_stack_with_no_layer": -0.004}, "r2SCAN": {"vacuum_step_hafnia_less_silica_eV": -0.495, "slab_gap_eV": 3.773, "highest_filled_state_shares": {"O": 0.94, "Si": 0.0, "Hf": 0.06, "Yb": 0.0}, "lowest_empty_state_shares": {"O": 0.23, "Si": 0.02, "Hf": 0.49, "Yb": 0.26}, "threshold_shift_V": -0.856, "largest_force_left_eV_per_angstrom": 0.159, "dopants": {"Yb": {"effective_coordination_number": 5.09, "oxygen_bond_angstrom": 2.185, "share_of_its_oxygens_on_Si": 0.48, "share_of_its_oxygens_on_Hf": 0.7}}, "Si_O_Si_bridges": 40, "oxygens_on_one_Si": 16, "O_O_bonds": 0}, "structure_from_the_learned_potentials": {"cell_angstrom": [10.5, 10.5, 29.0], "elements": "O O O O Si O O Si O Si O Si O O O O O Si Si O O Si Si Si O Si O O O Si O O O Si Si O O O Si O Si O O Si O Si O O Si O O O O O Si O O O O O O Si O Si Si O O O Si O O Si O O Hf O O O O O Hf O Hf Hf O O O Hf Hf O Hf Hf O O Hf Hf O O O O O O O O O Hf O O Hf Hf O O O O O O O Hf O O O Hf Hf Hf O Hf Hf O O O Hf O O O Hf O O O Hf O Hf O Hf O O O O O Yb Yb Yb O O Yb Yb Yb Yb O O O O O Yb O", "tags": "11101010110011101010101001111111010100000111000000000001100111001111000111221212221211212222211111112212122121221211212111211122221221122111212211111111111111111111", "positions_angstrom": [[4.74, 7.156, 10.368], [9.438, 0.637, 11.545], [4.087, 5.616, 13.18], [5.884, 2.443, 5.571], [2.685, 4.834, 12.974], [0.564, 1.267, 5.486], [8.8, 3.223, 12.368], [8.22, 1.629, 8.371], [7.855, 7.847, 10.093], [3.705, 3.394, 10.441], [4.979, 0.571, 7.336], [3.121, 4.092, 7.754], [7.032, 1.375, 12.116], [0.515, 9.671, 9.747], [3.036, 8.857, 9.385], [8.508, 2.124, 5.331], [9.35, 10.224, 18.468], [9.2, 8.319, 5.948], [1.48, 8.512, 9.1], [8.0, 7.351, 5.342], [5.584, 0.658, 10.033], [5.835, 0.018, 8.589], [10.376, 2.463, 15.381], [1.862, 1.843, 8.848], [3.276, 1.653, 5.702], [4.375, 7.975, 9.063], [8.29, 2.187, 9.871], [3.4, 4.574, 9.341], [9.676, 6.351, 11.759], [0.716, 6.982, 11.62], [1.606, 5.833, 12.308], [1.062, 7.211, 10.04], [7.012, 6.582, 7.619], [8.391, 6.388, 10.756], [3.934, 6.487, 6.24], [5.611, 8.947, 8.678], [9.583, 1.3, 7.568], [5.411, 6.386, 5.546], [4.66, 1.943, 6.52], [0.157, 7.94, 5.299], [6.974, 6.236, 6.018], [1.393, 0.343, 12.06], [3.147, 1.992, 9.817], [8.464, 1.975, 11.455], [1.915, 0.639, 7.756], [9.534, 1.0, 5.964], [1.792, 3.168, 7.885], [2.84, 7.321, 5.381], [8.152, 7.243, 8.579], [7.395, 0.229, 8.183], [2.162, 9.77, 5.495], [4.149, 7.168, 7.682], [7.429, 4.682, 5.699], [3.195, 5.057, 6.466], [1.643, 8.293, 5.878], [4.447, 1.02, 12.463], [5.228, 3.072, 10.918], [9.048, 9.944, 5.697], [7.467, 2.858, 7.613], [7.28, 5.75, 11.737], [2.118, 4.022, 14.267], [10.28, 7.123, 15.915], [4.41, 3.12, 7.61], [1.981, 0.748, 6.111], [5.512, 1.501, 11.408], [0.629, 1.724, 9.876], [8.797, 5.853, 9.285], [7.136, 5.164, 15.358], [7.337, 3.072, 6.005], [9.196, 7.953, 7.551], [1.437, 8.235, 7.475], [0.396, 0.408, 10.808], [6.272, 3.488, 17.665], [6.066, 7.402, 17.079], [2.265, 0.534, 23.273], [0.513, 6.933, 23.698], [7.507, 8.312, 19.892], [2.268, 9.781, 21.689], [9.069, 9.665, 14.406], [5.766, 9.788, 21.686], [9.264, 0.536, 23.271], [5.766, 7.261, 21.886], [9.352, 8.45, 19.111], [5.765, 0.538, 23.27], [3.271, 9.491, 17.254], [7.535, 3.279, 20.113], [5.765, 2.011, 21.88], [4.962, 2.744, 16.217], [7.516, 8.375, 22.169], [7.516, 4.493, 23.643], [5.765, 5.788, 23.274], [0.517, 3.121, 22.171], [4.016, 4.492, 23.646], [2.407, 10.113, 14.366], [9.028, 4.624, 19.627], [7.903, 3.618, 16.372], [9.551, 3.831, 14.973], [7.264, 5.745, 19.282], [6.463, 10.051, 15.275], [9.109, 1.679, 16.131], [0.515, 4.491, 23.643], [9.266, 7.256, 21.877], [0.246, 3.113, 19.977], [7.518, 6.935, 23.696], [4.204, 3.07, 20.104], [7.516, 3.125, 22.169], [2.265, 7.254, 21.883], [0.732, 8.426, 15.517], [4.014, 8.373, 22.173], [5.831, 7.358, 19.117], [7.516, 9.743, 23.644], [0.514, 9.74, 23.64], [2.027, 7.615, 18.378], [2.265, 2.004, 21.882], [0.968, 6.071, 16.224], [1.924, 4.75, 18.489], [4.013, 6.934, 23.701], [5.234, 6.269, 15.518], [9.266, 2.007, 21.882], [3.411, 2.999, 17.445], [4.135, 8.527, 19.936], [2.51, 7.802, 16.398], [4.015, 3.124, 22.171], [2.436, 9.461, 19.287], [0.69, 8.296, 12.509], [1.772, 6.199, 19.711], [2.265, 5.784, 23.275], [5.765, 4.539, 21.688], [4.015, 1.684, 23.697], [4.017, 9.742, 23.646], [2.374, 4.437, 16.411], [7.514, 1.685, 23.695], [9.263, 9.784, 21.686], [1.665, 0.777, 18.906], [5.778, 4.204, 19.552], [9.266, 4.534, 21.685], [0.515, 1.682, 23.701], [9.295, 7.633, 17.145], [0.554, 9.782, 13.808], [6.736, 2.435, 15.244], [9.265, 5.787, 23.269], [4.408, 4.366, 15.41], [0.516, 8.37, 22.168], [2.268, 4.533, 21.69], [9.285, 6.79, 14.708], [10.317, 6.216, 19.557], [0.931, 2.788, 16.57], [3.947, 1.525, 15.114], [2.638, 1.621, 13.409], [7.778, 0.836, 14.343], [10.156, 1.631, 18.304], [6.373, 7.312, 14.083], [3.976, 7.87, 15.026], [5.481, 6.764, 12.204], [7.692, 8.301, 15.458], [2.342, 2.762, 19.302], [8.555, 5.107, 13.542], [3.525, 6.112, 16.754], [2.873, 3.601, 11.861], [4.598, 5.854, 19.423], [9.156, 3.654, 17.921], [0.412, 1.49, 14.218], [4.315, 9.98, 15.349], [0.677, 8.61, 20.078]]}, "structure_after_r2SCAN": {"cell_angstrom": [10.5, 10.5, 29.0], "elements": "O O O O Si O O Si O Si O Si O O O O O Si Si O O Si Si Si O Si O O O Si O O O Si Si O O O Si O Si O O Si O Si O O Si O O O O O Si O O O O O O Si O Si Si O O O Si O O Si O O Hf O O O O O Hf O Hf Hf O O O Hf Hf O Hf Hf O O Hf Hf O O O O O O O O O Hf O O Hf Hf O O O O O O O Hf O O O Hf Hf Hf O Hf Hf O O O Hf O O O Hf O O O Hf O Hf O Hf O O O O O Yb Yb Yb O O Yb Yb Yb Yb O O O O O Yb O", "tags": "11101010110011101010101001111111010100000111000000000001100111001111000111221212221211212222211111112212122121221211212111211122221221122111212211111111111111111111", "positions_angstrom": [[4.773, 7.106, 10.331], [9.478, 0.597, 11.533], [4.253, 5.557, 13.063], [5.884, 2.443, 5.571], [2.835, 4.8, 12.908], [0.564, 1.267, 5.486], [8.939, 3.182, 12.349], [8.22, 1.629, 8.371], [7.892, 7.771, 10.128], [3.769, 3.372, 10.392], [4.979, 0.571, 7.336], [3.121, 4.092, 7.754], [7.112, 1.39, 12.076], [0.524, 9.626, 9.735], [3.068, 8.866, 9.378], [8.508, 2.124, 5.331], [9.586, 10.19, 18.262], [9.2, 8.319, 5.948], [1.516, 8.494, 9.094], [8.0, 7.351, 5.342], [5.631, 0.664, 10.02], [5.835, 0.018, 8.589], [10.58, 2.428, 15.303], [1.862, 1.843, 8.848], [3.276, 1.653, 5.702], [4.396, 7.965, 9.06], [8.347, 2.197, 9.856], [3.431, 4.574, 9.326], [9.796, 6.253, 11.684], [0.821, 6.922, 11.574], [1.743, 5.818, 12.291], [1.152, 7.156, 9.991], [7.012, 6.582, 7.619], [8.496, 6.284, 10.702], [3.934, 6.487, 6.24], [5.632, 8.944, 8.691], [9.583, 1.3, 7.568], [5.411, 6.386, 5.546], [4.66, 1.943, 6.52], [0.157, 7.94, 5.299], [6.974, 6.236, 6.018], [1.479, 0.299, 12.007], [3.179, 1.981, 9.775], [8.549, 1.964, 11.427], [1.915, 0.639, 7.756], [9.534, 1.0, 5.964], [1.792, 3.168, 7.885], [2.84, 7.321, 5.381], [8.152, 7.243, 8.579], [7.395, 0.229, 8.183], [2.162, 9.77, 5.495], [4.149, 7.168, 7.682], [7.429, 4.682, 5.699], [3.195, 5.057, 6.466], [1.643, 8.293, 5.878], [4.54, 0.963, 12.403], [5.298, 3.065, 10.86], [9.048, 9.944, 5.697], [7.467, 2.858, 7.613], [7.396, 5.622, 11.668], [2.311, 3.972, 14.205], [10.543, 7.039, 15.823], [4.41, 3.12, 7.61], [1.981, 0.748, 6.111], [5.6, 1.512, 11.383], [0.643, 1.698, 9.88], [8.87, 5.838, 9.197], [7.357, 5.101, 15.298], [7.337, 3.072, 6.005], [9.196, 7.953, 7.551], [1.437, 8.235, 7.475], [0.44, 0.363, 10.799], [6.5, 3.409, 17.52], [6.317, 7.37, 16.938], [2.597, 0.56, 23.05], [0.844, 6.958, 23.474], [7.804, 8.308, 19.718], [2.6, 9.807, 21.466], [9.309, 9.605, 14.4], [6.098, 9.814, 21.462], [9.596, 0.561, 23.048], [6.097, 7.287, 21.663], [9.655, 8.456, 18.973], [6.097, 0.564, 23.047], [3.522, 9.413, 17.081], [7.873, 3.311, 19.911], [6.097, 2.037, 21.657], [5.216, 2.655, 16.05], [7.848, 8.401, 21.946], [7.848, 4.518, 23.419], [6.097, 5.813, 23.051], [0.849, 3.146, 21.948], [4.348, 4.518, 23.423], [2.62, 10.057, 14.225], [9.357, 4.687, 19.431], [8.131, 3.554, 16.291], [9.762, 3.787, 14.868], [7.575, 5.745, 19.075], [6.691, 9.961, 15.077], [9.319, 1.651, 16.068], [0.847, 4.516, 23.419], [9.598, 7.282, 21.653], [0.579, 3.102, 19.797], [7.85, 6.961, 23.473], [4.528, 3.092, 19.905], [7.848, 3.15, 21.945], [2.597, 7.279, 21.66], [1.006, 8.329, 15.409], [4.346, 8.399, 21.95], [6.124, 7.362, 18.982], [7.848, 9.768, 23.421], [0.846, 9.766, 23.417], [2.382, 7.529, 18.295], [2.597, 2.029, 21.658], [1.237, 5.988, 16.131], [2.257, 4.638, 18.337], [4.345, 6.959, 23.478], [5.472, 6.185, 15.415], [9.598, 2.032, 21.659], [3.678, 2.885, 17.281], [4.466, 8.542, 19.748], [2.771, 7.688, 16.305], [4.347, 3.15, 21.948], [2.724, 9.418, 19.104], [0.764, 8.255, 12.426], [2.215, 6.053, 19.581], [2.597, 5.81, 23.052], [6.097, 4.565, 21.464], [4.347, 1.709, 23.474], [4.349, 9.768, 23.423], [2.644, 4.341, 16.304], [7.846, 1.711, 23.472], [9.595, 9.81, 21.463], [1.916, 0.717, 18.732], [6.104, 4.21, 19.372], [9.598, 4.559, 21.462], [0.847, 1.708, 23.477], [9.582, 7.56, 17.065], [0.756, 9.7, 13.762], [6.996, 2.368, 15.123], [9.597, 5.812, 23.046], [4.666, 4.278, 15.264], [0.848, 8.396, 21.945], [2.6, 4.558, 21.467], [9.519, 6.717, 14.632], [10.76, 6.168, 19.472], [1.169, 2.726, 16.467], [4.148, 1.441, 15.01], [2.77, 1.585, 13.376], [8.034, 0.774, 14.244], [10.406, 1.603, 18.205], [6.631, 7.198, 13.981], [4.2, 7.773, 14.891], [5.638, 6.744, 12.132], [7.916, 8.213, 15.372], [2.662, 2.668, 19.147], [8.683, 5.066, 13.502], [3.797, 6.012, 16.628], [2.954, 3.565, 11.806], [4.89, 5.853, 19.274], [9.449, 3.674, 17.761], [0.588, 1.418, 14.158], [4.531, 9.887, 15.177], [0.954, 8.696, 19.869]]}, "run_times": ["melt and quench of 2 cells with the learned potential PET-MAD, 64 runs (164 atoms): 2,050 to 5,884 s each on 4 vCPUs (AMD EPYC, Intel Xeon).", "r²SCAN relaxation in VASP, 128 runs (164 atoms): 921 to 14,231 s each on 16 vCPUs (AMD EPYC, Intel Xeon).", "HSE06 single point in VASP, 4 runs (164 atoms): 1,206 to 1,840 s each on 16 vCPUs (AMD EPYC)."]}